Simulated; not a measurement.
{"formula": "Mn(N2H4)(SO4)", "space_group": "Pccn", "property": "relaxed structure and formation energy", "method": {"name": "r²SCAN", "program": "dft", "known_error": "On oxides and halides in our tests, it missed measured formation enthalpies by 0.07 eV per atom and volumes by 1% on average. Its competing phases and elements may have used any of our builds. Put on one zero, their energies agreed within 0.13 meV per atom in nine of ten, but about one magnetic run in fifty ended in another state."}, "notes": ["The hull is built from a list of measured and predicted phases of these elements, in the same method. Most of those were relaxed by a learned potential and then loosely by DFT, which in a few left the potential's cell as it was.", "In our tests the cohesive energies of 22 transition metals missed by 0.4 eV per atom on average, and a compound carries its elements' errors in proportion.", "The formation energy leaves out zero-point energy, which matters with so much hydrogen, and in our tests those of compounds rich in N–H bonds lay 0.06 to 0.19 eV per atom below their measured enthalpies.", "A label such as H1 counts that element's sites, in the structure's order.", "Our list of phases has no other structure of this formula, so none was compared.", "r²SCAN can choose the wrong magnetic order, or give one to a crystal that really has none."], "caution": "Some of these results are doubtful; see the notes after them.", "values": {"formation_energy_eV_per_atom": -0.963, "energy_above_hull_meV_per_atom": 117, "cohesive_energy_eV_per_atom": 4.0, "band_gap_eV": 3.28, "gap_is_direct": false, "least_direct_gap_eV": 3.32, "density_g_per_cm3": 2.67, "volume_Å3_per_atom": 9.48, "magnetic_order": "antiferromagnetic", "kind_of_order_is_decided_in_this_method": true, "net_moment_μB_per_formula_unit": 0.0, "dimensions_of_bonding": 3, "is_polar": false, "nearest_neighbours_Å": {"N–H": 1.02, "S–O": 1.48, "Mn–O": 2.17}, "neighbours": {"Mn": "4 O (2 at 2.17 and 2 at 2.21 Å) and 2 N at 2.23 Å [MnO₄N₂ octahedron, angles 84 to 96°]", "N": "2 H at 1.02 Å (106° apart), 1 N at 1.46 Å and 1 Mn at 2.23 Å (N–N–Mn 116°)", "H1 and H2": "1 N at 1.02 Å, facing 1 O at 2.11 to 2.24 Å (N–H···O 137 to 138°)", "S": "4 O (2 at 1.48 and 2 at 1.49 Å)", "O1 and O2": "1 S at 1.48 to 1.49 Å and 1 Mn at 2.17 to 2.21 Å (S–O–Mn 129 to 142°)"}, "lowest_mixture_of_other_formulas": [{"formula": "(NH4)2SO4", "space_group": "Pna2_1", "share_of_atoms": 0.417, "formation_energy_eV_per_atom": -0.886, "structure_is_from": "the Materials Project"}, {"formula": "(NH4)2Mn2(SO4)3", "space_group": "P2_13", "share_of_atoms": 0.375, "formation_energy_eV_per_atom": -1.269}, {"formula": "Mn3O4", "space_group": "I4_1/amd", "share_of_atoms": 0.097, "formation_energy_eV_per_atom": -2.083}, {"formula": "N2", "space_group": "Pa-3", "share_of_atoms": 0.083, "formation_energy_eV_per_atom": -0.016, "structure_is_from": "the Materials Project"}, {"formula": "MnS", "space_group": "F-43m", "share_of_atoms": 0.028, "formation_energy_eV_per_atom": -1.12, "structure_is_from": "the Materials Project"}], "energy_above_that_mixture_meV_per_atom": 117}, "measured": ["Measured at an unlisted temperature: a = 6.412 Å, b = 7.880 Å and c = 9.074 Å (Jia et al., Inorganic Chemistry, 2010; COD 4324099). The relaxed volume is 0.8% smaller. In the measured cell, the relaxed fractional coordinates put every atom but H within 0.03 Å of its measured place, and every H within 0.18 Å. A measured place of H is often rough, above all where it was found with X-rays, which hardly see H and put it too near the atom that it is bonded to.", "Measured: volume 9.55 Å³/atom (293 K, diffraction)."], "structure": {"cell": {"a": 6.387, "b": 7.873, "c": 9.046}, "sites": [["Mn", "4a", 0, 0, 0], ["N", "8e", 0.2328, 0.6582, 0.0784], ["H", "8e", 0.1062, 0.6394, 0.0118], ["H", "8e", 0.1865, 0.6254, 0.1823], ["S", "4c", 0.25, 0.25, 0.2405], ["O", "8e", 0.0636, 0.2183, 0.1462], ["O", "8e", 0.2127, 0.0984, 0.8334]], "relaxed_in": "r²SCAN", "before_relaxation": {"source": "a measured one from the Crystallography Open Database", "space_group": "Pccn", "cell": {"a": 6.412, "b": 7.88, "c": 9.074}, "sites": [["Mn", "4a", 0, 0, 0], ["N", "8e", 0.2344, 0.6579, 0.0788], ["H", "8e", 0.132, 0.636, 0.019], ["H", "8e", 0.195, 0.638, 0.167], ["S", "4c", 0.25, 0.25, 0.2408], ["O", "8e", 0.0659, 0.2168, 0.1472], ["O", "8e", 0.211, 0.1, 0.8326]]}}, "notes_on_the_results": {"notes": ["DFT reaches this structure both by itself and after a learned potential has taken the relaxation's first steps. No distortion of lower symmetry was looked for, except any that an order of spins or orbitals brings, so the crystal may be unstable against one.", "Through its 2 N and 4 O, Mn shares corners with 4 S. Through its 4 O, S shares corners with 4 Mn.", "The formation energy is relative to antiferromagnetic δ-Mn (lower in r²SCAN than its usual form), N₂ molecules, H₂ molecules, orthorhombic S₈ and O₂ molecules.", "The MnS in the mixture lies 45 meV per atom below its usual form, which is in space group Fm-3m (COD 9008675).", "The relaxed crystal is itself among the listed phases, one from the Materials Project, and the Materials Project or the COD lists a sample in its space group.", "The band gap is indirect, from the zone-boundary point k = (0, 0.5, 0) to Γ. The least direct gap lies at the zone-boundary point k = (0, 0.5, 0). Here k is in the reciprocal axes of the conventional cell.", "Without a U, the gap in r²SCAN of a compound with moments on an open d shell can be several times too narrow."]}, "run_times": {"relaxation_and_ground_state": ["The learned potential PET-OMat, first guess at the structure, which DFT may not use (48 atoms): 19 s on 4 vCPUs (AMD EPYC).", "r²SCAN single point, 20 runs (spin-polarised): from 7 s (48 atoms, 32 k-points, light settings) to 24 s (48 atoms, 80 k-points) on 16 vCPUs (AMD EPYC), summing to 4.9 min.", "r²SCAN relaxation, 2 runs (48 atoms, spin-polarised, 8 steps): 13 s (3×3×3 k-mesh) and 26 s (24 k-points) on 16 vCPUs (AMD EPYC).", "r²SCAN single point with band energies, 2 runs (48 atoms, 80 k-points, spin-polarised): 26 s (bands at 10 k-points) and 40 s (bands at 72 k-points) on 16 vCPUs (AMD EPYC).", "Together these used 1.8 vCPU-hours."]}}